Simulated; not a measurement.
{"formula": "YBiTe3", "space_group": "R3m", "property": "lattice thermal conductivity", "of": {"temperature_K": 300}, "method": {"name": "the phonons' Boltzmann equation with three-phonon, four-phonon and isotope scattering, and wave-like tunnelling between branches, on forces from r²SCAN+rVV10", "program": "The DFT code, phono3py 4.13 and FourPhonon 1.3, with our own scripts for the force constants", "known_error": "In our test of r²SCAN+rVV10 near 300 K on 14 crystals of layers or chains, and none of molecules, it was typically a factor of 1.4 from the measured value, and mostly too high."}, "notes": ["The crystal is taken as perfectly ordered, and any mixing of its elements on one kind of site, as in a solid solution, would usually lower the conductivity, and greatly if their masses differ widely.", "The conductivity is a mean over directions, for the perfect lattice as it is at 0 K, whether or not that survives to this temperature.", "The force constants were fitted to the forces in 166 randomly displaced supercells, with Born charges found by perturbation theory with r²SCAN.", "Across weak bonds the value is the least sure: in three layered crystals, other random supercells moved it by 11 to 24%, and the ratio of the best direction to the worst by up to 37%.", "The strongest bonds set the cubic forces' share, which says little of a loosely held atom.", "The carriers' medians are weighted by the heat that each mode carries, and that of the free path needn't be the product of the other two. These medians follow whichever modes still carry the heat, so more scattering can raise them.", "The carriers' speed along a direction is only its part that way, and the figures that name no direction are of the mean.", "Branches are counted from the lowest at each wavevector.", "The phonons' mesh has 2,601 wavevectors, and a listed mode's share of the heat is that of all its equivalent wavevectors together. The modes nearest Γ also stand for the longer waves that the mesh misses, so their shares, and those of the lowest frequencies, depend on the mesh.", "Tunnelling between branches is in the conductivity, and is left out of the shares of the heat and of the medians.", "The grains' walls are taken to scatter every phonon. The values by axis within one grain include tunnelling.", "An element's sites are numbered in the order in which the structure lists them.", "Wavevectors q are in the reciprocal axes of the conventional cell.", "The vibrations are calculated without spin–orbit coupling, which can shift them with such heavy atoms.", "The remaining notes are on the crystal's structure and ground state.", "The ground state's two gaps alone don't show whether spin–orbit coupling has inverted the bands.", "Without spin–orbit coupling, the gap in r²SCAN+rVV10 of a compound of Pb, Bi or Po can be far wider than the real one, as it is in PbTe and Bi₂Te₃.", "With spin–orbit coupling a gap in r²SCAN+rVV10 is usually too narrow, unless the bands are inverted, so it needn't be nearer the real one than the gap without."], "values": {"conductivity_W_per_m_K": 2.2, "conductivity_by_axis_W_per_m_K": {"a": 2.9, "b": 2.9, "c": 0.94}, "isotopically_pure_conductivity_W_per_m_K": 2.2, "conductivity_in_100_nm_grains_W_per_m_K": 1.5, "conductivity_by_axis_within_one_100_nm_grain_W_per_m_K": {"a": 2.0, "b": 2.0, "c": 0.45}, "frequency_below_which_heat_is_carried_in_100_nm_grains_cm-1": {"50%": 38, "90%": 77}, "percent_of_heat_by_the_lowest_three_branches_in_100_nm_grains": 73, "lattice_thermal_diffusivity_mm2_per_s": 1.9, "isochoric_heat_capacity_MJ_per_m3_K": 1.17, "heat_carriers": {"median_free_path_nm": 36, "median_speed_km_per_s": 1.4, "median_lifetime_ps": 23, "percent_of_heat_capacity_that_carries_half_the_heat": 1.6}, "heat_carriers_along_the_best_direction": {"median_speed_km_per_s": 1.1, "median_lifetime_ps": 21, "percent_of_heat_capacity_that_carries_half_the_heat": 1.3}, "heat_carriers_along_the_worst_direction": {"median_speed_km_per_s": 1.0, "median_lifetime_ps": 71, "percent_of_heat_capacity_that_carries_half_the_heat": 0.13}, "frequency_below_which_heat_is_carried_cm-1": {"50%": 30, "90%": 69}, "percent_of_heat_by_frequency_cm-1": {"0 to 10": 11, "10 to 20": 23, "20 to 30": 16, "30 to 40": 17, "40 to 50": 13, "50 to 60": 6, "60 to 70": 5, "70 to 80": 3, "80 to 90": 1, "over 90": 5}, "percent_of_heat_by_branch": {"1": 30, "2": 25, "3": 27, "4": 3, "5": 4, "6": 5, "7 to 15": 5}, "modes_that_carry_the_most_heat": [{"branch": 3, "at": "q = (1/17, 0, 0)", "equivalent_wavevectors": 6, "frequency_cm-1": 17, "speed_km_per_s": 3.2, "lifetime_ps": 54, "percent_of_heat": 2.9}, {"branch": 1, "at": "q = (0, 1/17, 1/3)", "equivalent_wavevectors": 6, "frequency_cm-1": 9, "speed_km_per_s": 1.5, "lifetime_ps": 310, "percent_of_heat": 2.8}, {"branch": 2, "at": "q = (0, 1/17, 1/3)", "equivalent_wavevectors": 6, "frequency_cm-1": 9, "speed_km_per_s": 1.6, "lifetime_ps": 260, "percent_of_heat": 2.8}, {"branch": 3, "at": "q = (1/17, 0, 1/3)", "equivalent_wavevectors": 6, "frequency_cm-1": 17, "speed_km_per_s": 2.6, "lifetime_ps": 90, "percent_of_heat": 2.7}, {"branch": 1, "at": "q = (1/17, 0, 0)", "equivalent_wavevectors": 6, "frequency_cm-1": 9, "speed_km_per_s": 1.8, "lifetime_ps": 130, "percent_of_heat": 2.4}, {"branch": 3, "at": "q = (0, 0, 1/3)", "equivalent_wavevectors": 2, "frequency_cm-1": 10, "speed_km_per_s": 2.7, "lifetime_ps": 250, "percent_of_heat": 2.2}, {"branch": 2, "at": "q = (1/17, 0, 0)", "equivalent_wavevectors": 6, "frequency_cm-1": 10, "speed_km_per_s": 2.0, "lifetime_ps": 94, "percent_of_heat": 2.0}, {"branch": 1, "at": "q = (1/17, 1/17, 1/3)", "equivalent_wavevectors": 12, "frequency_cm-1": 14, "speed_km_per_s": 1.6, "lifetime_ps": 82, "percent_of_heat": 1.5}], "heat_capacity_weighted_anharmonic_linewidth_percent_of_frequency": 1.5, "cubic_forces_at_classical_thermal_displacements_percent_of_harmonic": 20, "four_phonon_percent_of_heat_carrying_phonons_scattering": 7, "tunnelling_percent_of_conductivity": 2}, "structure": {"cell": {"a": 4.367, "c": 31.336}, "sites": [["Y", "3a", 0, 0, 0], ["Bi", "3a", 0, 0, 0.2024], ["Te", "3a", 0, 0, 0.385], ["Te", "3a", 0, 0, 0.6053], ["Te", "3a", 0, 0, 0.8155]], "relaxed_in": "r²SCAN+rVV10", "starting_structure": "a calculated one from the Materials Project"}, "ground_state": {"method": "r²SCAN+rVV10", "program": "dft", "energy_above_hull_meV_per_atom": 26, "magnetic_order": "none"}, "notes_on_the_results": {"notes": ["The conductivity would be 9% higher without four-phonon scattering, and 6% lower in the relaxation-time approximation.", "Our own correction for the longest sound waves, which phono3py's mesh samples poorly, gives 9% of the conductivity.", "By the fitted force constants, the lowest optical mode at Γ is 39 cm⁻¹, moving the atoms mostly perpendicular to c, with 44% of its kinetic energy on Te (27% on Te1), 40% on Bi and 15% on Y; and the lowest mode of the waves that double the cell, at q = (0, 0, 3/2), is 18 cm⁻¹, moving the atoms mostly perpendicular to c, with 47% of its kinetic energy on Te (21% on Te3 and 15% on Te2) and 43% on Bi. Under 40 cm⁻¹ the fit can be off by tens of cm⁻¹, and can hide a weak instability. A mode can be low because its atoms are heavy, so these shares needn't show which atom is held most loosely.", "A separate calculation of its harmonic spectrum, by frozen waves, found no imaginary mode at its own wavevectors."]}, "run_times": {"this_property": ["Drawing of randomly displaced supercells: 1 s on 4 vCPUs (AMD EPYC).", "r²SCAN+rVV10 single point, 94 runs: from 7 s (30 atoms, 2×2×2 k-mesh) to 17 s (25 atoms, 12 k-points) on 16 vCPUs (AMD EPYC), summing to 19 min.", "r²SCAN+rVV10 single point, 76 runs: from 16 s (20 atoms, 2×2×2 k-mesh) to 29 s (25 atoms, 8 k-points) on 4 vCPUs (AMD EPYC), summing to 29 min.", "r²SCAN DFPT permittivity and Born charges with their ground state (5 atoms, 144 k-points, further k-points of its own for the field's response): 56 s on 4 vCPUs (AMD EPYC).", "phono3py and FourPhonon, phonon Boltzmann transport with three-phonon scattering and randomly sampled four-phonon processes, after a fit of force constants to given forces (5 atoms, 2,601 three-phonon q-points): 4.1 min on 16 vCPUs (AMD EPYC).", "Together these used 8.1 vCPU-hours."]}}